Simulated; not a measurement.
{"formula": "TiCoIn", "space_group": "Cmcm", "property": "optical response and colour of a metal", "method": {"name": "r²SCAN", "program": "dft", "known_error": "In our tests on 21 metals, its reflectance near 633 nm missed the measured one by 4 percentage points in the median, but by 19 to 28 in copper, TiN and AuAl₂, and in an earlier test by 38 in VN."}, "notes": ["The spectrum is that of independent particles, without local fields or spin–orbit coupling. The free electrons' damping isn't calculated, but taken as 0.1 eV. The transitions between bands are smeared by 0.1 eV, and their lifetimes, which would smooth peaks and dips, are left out.", "A reflectance is a flat surface's at normal incidence, and the colour is that of its mirror reflection in daylight. They and ε are means over polarisations. The film is free-standing and has that mean ε, and the sunlight is AM1.5G. The sphere is far smaller than the wavelength, and a value for a range is a mean over photon energy.", "These are the figures of the magnetic order that is given, and can change much with that order. The plasma energy and colour can be far off if the moments are false.", "The lowest plasmon is taken as the first energy at which ε₁ rises through zero with an ε₂ under 2, or under 5 if that zero is sharp. The strongest peak of energy loss can lie far higher. Over 8 eV ε₁ often grazes zero, so the plasmon can be many eV wide, and another zero could have counted. Its energy hasn't been tested against measurement.", "The remaining notes are on the crystal's structure and ground state.", "r²SCAN puts the magnetic metals Cr, Fe and Co too low in energy beside many of their compounds, so one that has been made can seem unstable, most of all where that element is among its competing phases.", "r²SCAN can give a metal moments that are too large, or that the real one lacks, and can choose the wrong order."], "values": {"unscreened_plasma_energy_of_free_electrons_eV": 4.11, "least_unscreened_plasma_energy_over_polarisations_eV": 2.07, "polarisation_of_plasmon_and_onset": "along a", "lowest_plasmon_eV": 13.19, "interband_onset_eV": null, "reflectance_percent": {"450 nm": 61, "550 nm": 60, "633 nm": 58, "650 nm": 57}, "permittivity_at_633_nm": {"ε1": 8.9, "ε2": 32}, "interband_ε2": {"0.5 eV": 62, "0.75 eV": 46, "1 eV": 33, "1.25 eV": 27, "1.5 eV": 24, "2 eV": 32, "3 eV": 22, "5 eV": 8.2}, "colour_CIELAB": {"L*": 82, "a*": -1, "b*": -2, "C*": 2}, "sunlight_absorbed_by_an_opaque_piece_percent": 39, "daylight_through_a_10_nm_film_percent": 13, "width_of_hyperbolic_range_eV": 0.0, "absorption_of_a_small_sphere_in_water_um2_per_um3": {"400 to 700 nm": 9.2, "700 to 1350 nm": 4.6}, "mean_interband_ε2_from_800_to_2500_nm": 37}, "structure": {"cell": {"a": 3.045, "b": 16.75, "c": 3.976}, "sites": [["Ti", "4c", 0, 0.0726, 0.25], ["Co", "4c", 0, 0.4538, 0.25], ["In", "4c", 0, 0.3027, 0.25]], "relaxed_in": "r²SCAN", "starting_structure": "a calculated one from the Alexandria database"}, "ground_state": {"method": "r²SCAN", "program": "dft", "energy_above_hull_meV_per_atom": 140, "magnetic_order": "antiferromagnetic"}, "notes_on_the_results": {"notes": ["The free electrons' plasma energy is 4.11 eV (4.9 along a, 2.1 along b and 4.7 along c). The plasmon is given for light polarised along a, where the crystal conducts best. That polarisation's ε₁ first rises through zero at 1.53 eV, but with an ε₂ of 24 that is too damped to count as a plasmon. The lowest zero that is sharp, or has little loss, is the plasmon at 13.19 eV.", "Up to 8 eV, the mean ε₂ of the transitions between bands has a local peak of 32 at 2.1 eV. For light polarised along a, the ε₂ of the transitions between bands is already over 1 at 0.3 eV, the lowest energy that is looked at, so no onset is given. A clear window, in which it stays under 1 just above the plasmon, is looked for only where the plasmon lies under 5 eV.", "At 633 nm, depending on the polarisation, it reflects 61% along a, 58% along b and 55% along c, a contrast of 6 points.", "The absorption of a small sphere of it in water has no strong, clear peak between 0.5 and 5 eV, but rises to 58 μm² per μm³ by 5 eV. The sphere's plasmon needs ε₁ near −3.5 and a small ε₂.", "From 0.3 eV, the lowest energy that is looked at, to 1.52 eV, ε₁ is negative for one polarisation and positive for another, and that is the widest of several such stretches. But to count as hyperbolic it has to be larger in size than ε₂ in both, and no such range is 0.05 eV wide. Within that stretch it comes nearest at 0.52 eV, where ε is −72 + 108i along a, 36 + 49i along b and −67 + 60i along c."]}, "run_times": {"this_property": ["r²SCAN single point with independent-particle optics (6 atoms, 1,080 k-points, 540-point k-mesh for the optics, 95 bands, k·p interpolation between the k-points, spin-polarised): 1.7 min on 16 vCPUs (Intel Xeon)."]}}